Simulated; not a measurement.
{"formula": "TiNbO4", "space_group": "P2_1/c", "property": "lattice thermal conductivity", "of": {"temperature_K": 300}, "method": {"name": "harmonic phonons by finite displacements in r²SCAN+U", "program": "Our DFT code for the forces and phonopy 4.13 for the interpolation, with our own scripts for the force constants and sums", "known_error": "In our tests of r²SCAN, 11 of 136 crystals with a measured structure had an imaginary mode, and in 7 crystals whose lowest mode was at 20i to 73i cm⁻¹, VASP's lay within 9 cm⁻¹ of it."}, "notes": ["The remaining notes are on the crystal's structure and ground state.", "r²SCAN+U can choose the wrong magnetic order, or give one to a crystal that really has none.", "A U can give moments to a compound with one d electron that really has none, as it does the metal SrVO₃, and VO₂, whose ions really pair."], "caution": "Some of these results are doubtful; see the notes after them.", "structure": {"cell": {"a": 5.616, "b": 4.728, "c": 5.652, "beta": 114.12}, "sites": [["Ti", "2a", 0, 0, 0], ["Nb", "2d", 0.5, 0, 0.5], ["O", "4e", 0.162, 0.1981, 0.3648], ["O", "4e", 0.3574, 0.7073, 0.665]], "relaxed_in": "r²SCAN+U (U = 1.4 eV on Ti)", "starting_structure": "a calculated one from the Alexandria database"}, "values": {"conductivity_W_per_m_K": null}, "ground_state": {"method": "r²SCAN+U", "program": "our DFT code", "energy_above_hull_meV_per_atom": 6, "magnetic_order": "antiferromagnetic"}, "notes_on_the_results": {"notes": ["No conductivity was calculated, since the Boltzmann equation needs every phonon to be real.", "With so small a gap the electrons are smeared by 0.15 eV, as a metal's are, which can put some of them across it.", "There are imaginary modes at 4 of the 8 wavevectors that were calculated. The lowest calculated mode is 86i cm⁻¹ at Γ. It has 55% of its kinetic energy on Nb, 27% on O and 17% on Ti, and moves the atoms mostly along c. Nb moves furthest. So the crystal would distort at 0 K, unless zero-point motion prevents it. Heat can make such a structure stable, which harmonic phonons can't show.", "The remaining notes are on the crystal's structure and ground state.", "The crystal lies 6 meV per atom above another structure of this formula, one from Alexandria in space group C2/m."]}, "run_times": {"this_property": ["Our DFT code, r²SCAN+U single point, 92 runs (spin-polarised): from 52 s (24 atoms, 256 k-points) to 5.5 min (48 atoms, 128 k-points) on 16 vCPUs (AMD EPYC), summing to 4.7 h.", "phonopy, phonon spectrum and thermal properties from given force constants (12 atoms): 2 s on 4 vCPUs (AMD EPYC).", "phonopy, phonon density of states from given force constants (12 atoms): 3 s on 4 vCPUs (AMD EPYC).", "Together these used 75 vCPU-hours."]}}